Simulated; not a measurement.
{"material": "amorphous Al₀.₉In₀.₁O₁.₂₉N₀.₁₄ on GaN", "family": "amorphous insulators on GaN and silicon carbide", "design": {"channel": "GaN", "host": "Al", "guest": "In", "share": 0.1, "nitrogen": 0.1}, "what": "one periodic stack of amorphous Al₀.₉In₀.₁O₁.₂₉N₀.₁₄ and GaN(0001), with two interfaces", "formula": "Al49Ga120In5H18N128O78", "method": "Quenched from the melt with the learned potential PET-MAD, and partly relaxed in r²SCAN with the channel's inner planes held. The barriers use this stack's line-up, HSE06 edges for the channel, and dielectric-dependent PBE0 edges for the vibrating glass. The channel is two mirrored halves, whose backs are capped with hydrogen and face each other across a gap.", "check_against_measurements": {"summary": "Barriers for holes were compared with 18 photoemission values from three groups, mostly of simple oxides on GaN. A change of insulator within one group's values was 0.63 eV off, against 1.03 eV for predicting no change, but among the metal oxides alone it was hardly better than predicting no change. Barriers for electrons failed the same check (1.6 eV off, no better than no change), and oxynitrides, the interface's own dipole and the other properties are unchecked.", "properties": {"barrier for holes": {"bar": "missed, with an error in a change of 0.63 eV, where 0.5 was allowed and predicting no change gives 1.03", "least_change_taken_as_resolved": "0.65 eV"}}, "failed": {"barrier for electrons": "an error in a change of 1.63 eV, against a bar of 0.50 and 1.60 for predicting no change"}}, "known_limit": "Against 12 measured cases on GaN and SiC, ten of this method's conduction edges were within about 0.8 eV, as often high as low. MgO's was about 3 eV too low, and that of an oxide of Al and Ti 1.5 eV too high. So a change in the barrier for electrons between insulators was no better than predicting none.", "caveats": ["By our own rule, a cell is partly crystallised if its cations' strongest Bragg peak is over half a perfect crystal's. Glassy ones have 0.15 to 0.4 of it, and some lie between.", "The hybrid's gaps of these glasses can miss those of real films by about 2 eV either way. Silica's is 9.9 eV against a measured 8.9 (Afanas'ev and Stesmans, 2000), and MgO's barriers on GaN are 2.3 eV for holes and 0.1 for electrons, against a measured 1.2 and 2.8 (Supardan and colleagues, 2019)."], "against_photoemission": "This very pair wasn't compared. In the check's Al₂O₃ on GaN, the insulator's conduction edge over the channel's valence edge is 0.13 eV above the median of 3 series of measurements (whose values span 0.8 eV), and the barrier for holes is within 0.1 eV of the median of 2 series of measurements (whose values span 0.8 eV). Nitrogen moves the valence edge, and this design may miss by another amount.", "quench_ps": 13.8, "partly_crystallised": false, "strongest_bragg_peak_of_the_cations": 0.184, "barriers_ev": {"electrons": 1.326, "holes": 1.079}, "r2scan_gap_at_one_k_point_ev": 1.032, "largest_force_left_ev_angstrom": 0.031, "structure_from_learned_potential": {"lattice_angstrom": [[9.567, 5.524, 0.0], [-9.567, 5.524, 0.0], [0.0, 0.0, 45.613]], "sites_fractional": [["Ga", 0.9979, 0.5127, 0.6151], ["Ga", 0.1699, 0.8416, 0.6158], ["Ga", 0.9987, 0.0026, 0.6138], ["Ga", 0.1648, 0.3375, 0.6157], ["Ga", 0.3358, 0.6691, 0.6181], ["Ga", 0.3334, 0.1701, 0.6123], ["Ga", 0.5015, 0.4998, 0.6143], ["Ga", 0.6725, 0.8426, 0.6156], ["Ga", 0.5004, 0.9972, 0.6162], ["Ga", 0.6666, 0.3357, 0.6128], ["Ga", 0.8305, 0.6711, 0.6122], ["Ga", 0.8316, 0.1698, 0.6168], ["N", 0.1722, 0.673, 0.6024], ["N", 0.3365, 0.0038, 0.6012], ["N", 0.1653, 0.1712, 0.6007], ["N", 0.3336, 0.502, 0.6024], ["N", 0.5008, 0.831, 0.6017], ["N", 0.4996, 0.3347, 0.5993], ["N", 0.6636, 0.672, 0.6009], ["N", 0.8345, 0.005, 0.6004], ["N", 0.6637, 0.1654, 0.6009], ["N", 0.8308, 0.5043, 0.5993], ["N", 0.0007, 0.8376, 0.6002], ["N", 0.0003, 0.3426, 0.6024], ["Ga", 0.1681, 0.6676, 0.559], ["Ga", 0.3341, 0.9999, 0.5583], ["Ga", 0.1662, 0.1675, 0.5579], ["Ga", 0.3332, 0.5006, 0.5589], ["Ga", 0.4999, 0.8326, 0.5588], ["Ga", 0.5003, 0.3337, 0.5573], ["Ga", 0.666, 0.6678, 0.558], ["Ga", 0.8331, 0.0006, 0.5581], ["Ga", 0.6662, 0.1657, 0.5584], ["Ga", 0.8332, 0.5002, 0.5572], ["Ga", 0.0007, 0.8343, 0.5578], ["Ga", 0.9997, 0.3343, 0.559], ["N", 0.0, 0.5, 0.5441], ["N", 0.1667, 0.8333, 0.5441], ["N", 0.0, 0.0, 0.5441], ["N", 0.1667, 0.3333, 0.5441], ["N", 0.3333, 0.6667, 0.5441], ["N", 0.3333, 0.1667, 0.5441], ["N", 0.5, 0.5, 0.5441], ["N", 0.6667, 0.8333, 0.5441], ["N", 0.5, 0.0, 0.5441], ["N", 0.6667, 0.3333, 0.5441], ["N", 0.8333, 0.6667, 0.5441], ["N", 0.8333, 0.1667, 0.5441], ["Ga", 0.0, 0.5, 0.5012], ["Ga", 0.1667, 0.8333, 0.5012], ["Ga", 0.0, 0.0, 0.5012], ["Ga", 0.1667, 0.3333, 0.5012], ["Ga", 0.3333, 0.6667, 0.5012], ["Ga", 0.3333, 0.1667, 0.5012], ["Ga", 0.5, 0.5, 0.5012], ["Ga", 0.6667, 0.8333, 0.5012], ["Ga", 0.5, 0.0, 0.5012], ["Ga", 0.6667, 0.3333, 0.5012], ["Ga", 0.8333, 0.6667, 0.5012], ["Ga", 0.8333, 0.1667, 0.5012], ["N", 0.1667, 0.6667, 0.4872], ["N", 0.3333, 1.0, 0.4872], ["N", 0.1667, 0.1667, 0.4872], ["N", 0.3333, 0.5, 0.4872], ["N", 0.5, 0.8333, 0.4872], ["N", 0.5, 0.3333, 0.4872], ["N", 0.6667, 0.6667, 0.4872], ["N", 0.8333, 1.0, 0.4872], ["N", 0.6667, 0.1667, 0.4872], ["N", 0.8333, 0.5, 0.4872], ["N", 0.0, 0.8333, 0.4872], ["N", 1.0, 0.3333, 0.4872], ["Ga", 0.1667, 0.6667, 0.4443], ["Ga", 0.3333, 1.0, 0.4443], ["Ga", 0.1667, 0.1667, 0.4443], ["Ga", 0.3333, 0.5, 0.4443], ["Ga", 0.5, 0.8333, 0.4443], ["Ga", 0.5, 0.3333, 0.4443], ["Ga", 0.6667, 0.6667, 0.4443], ["Ga", 0.8333, 1.0, 0.4443], ["Ga", 0.6667, 0.1667, 0.4443], ["Ga", 0.8333, 0.5, 0.4443], ["Ga", 0.0, 0.8333, 0.4443], ["Ga", 1.0, 0.3333, 0.4443], ["N", 0.0, 0.5, 0.4303], ["N", 0.1667, 0.8333, 0.4303], ["N", 0.0, 0.0, 0.4303], ["N", 0.1667, 0.3333, 0.4303], ["N", 0.3333, 0.6667, 0.4303], ["N", 0.3333, 0.1667, 0.4303], ["N", 0.5, 0.5, 0.4303], ["N", 0.6667, 0.8333, 0.4303], ["N", 0.5, 0.0, 0.4303], ["N", 0.6667, 0.3333, 0.4303], ["N", 0.8333, 0.6667, 0.4303], ["N", 0.8333, 0.1667, 0.4303], ["Ga", 0.0, 0.5, 0.3874], ["Ga", 0.1667, 0.8333, 0.3874], ["Ga", 0.0, 0.0, 0.3874], ["Ga", 0.1667, 0.3333, 0.3874], ["Ga", 0.3333, 0.6667, 0.3874], ["Ga", 0.3333, 0.1667, 0.3874], ["Ga", 0.5, 0.5, 0.3874], ["Ga", 0.6667, 0.8333, 0.3874], ["Ga", 0.5, 0.0, 0.3874], ["Ga", 0.6667, 0.3333, 0.3874], ["Ga", 0.8333, 0.6667, 0.3874], ["Ga", 0.8333, 0.1667, 0.3874], ["N", 0.1667, 0.6667, 0.3733], ["N", 0.3333, 1.0, 0.3733], ["N", 0.1667, 0.1667, 0.3733], ["N", 0.3333, 0.5, 0.3733], ["N", 0.5, 0.8333, 0.3733], ["N", 0.5, 0.3333, 0.3733], ["N", 0.6667, 0.6667, 0.3733], ["N", 0.8333, 1.0, 0.3733], ["N", 0.6667, 0.1667, 0.3733], ["N", 0.8333, 0.5, 0.3733], ["N", 0.0, 0.8333, 0.3733], ["N", 1.0, 0.3333, 0.3733], ["H", 0.3333, 1.0, 0.351], ["H", 0.1667, 0.1667, 0.351], ["H", 0.3333, 0.5, 0.351], ["H", 0.5, 0.8333, 0.351], ["H", 0.6667, 0.6667, 0.351], ["H", 0.6667, 0.1667, 0.351], ["H", 0.8333, 0.5, 0.351], ["H", 0.0, 0.8333, 0.351], ["H", 1.0, 0.3333, 0.351], ["Ga", 0.0046, 0.4947, 0.0005], ["Ga", 0.1704, 0.836, 0.0023], ["Ga", 0.9998, 0.9985, 0.998], ["Ga", 0.1764, 0.336, 0.9974], ["Ga", 0.3371, 0.667, 0.0004], ["Ga", 0.3368, 0.1685, 0.9999], ["Ga", 0.5148, 0.5034, 0.0008], ["Ga", 0.6697, 0.8309, 0.0021], ["Ga", 0.5001, 0.9989, 0.0022], ["Ga", 0.6728, 0.3326, 0.0015], ["Ga", 0.8469, 0.6675, 0.0011], ["Ga", 0.8363, 0.1629, 0.0001], ["N", 0.1688, 0.6656, 0.0136], ["N", 0.336, 0.0035, 0.015], ["N", 0.1687, 0.1664, 0.0125], ["N", 0.3439, 0.503, 0.0132], ["N", 0.5016, 0.8326, 0.0149], ["N", 0.5043, 0.3319, 0.0139], ["N", 0.6794, 0.6695, 0.015], ["N", 0.8346, 0.9983, 0.0143], ["N", 0.6689, 0.1643, 0.0143], ["N", 0.8405, 0.4982, 0.0152], ["N", 0.0049, 0.8371, 0.0147], ["N", 0.0068, 0.3294, 0.0138], ["Ga", 0.1667, 0.6661, 0.057], ["Ga", 0.3337, 0.0011, 0.0576], ["Ga", 0.1664, 0.1666, 0.056], ["Ga", 0.3344, 0.4999, 0.0564], ["Ga", 0.5, 0.833, 0.0575], ["Ga", 0.5004, 0.3329, 0.057], ["Ga", 0.6685, 0.6672, 0.0575], ["Ga", 0.8341, 0.0002, 0.0569], ["Ga", 0.6674, 0.1665, 0.0572], ["Ga", 0.8346, 0.5001, 0.0575], ["Ga", 0.0001, 0.8343, 0.0572], ["Ga", 0.0013, 0.3325, 0.0566], ["N", 0.0, 0.5, 0.071], ["N", 0.1667, 0.8333, 0.071], ["N", 0.0, 0.0, 0.071], ["N", 0.1667, 0.3333, 0.071], ["N", 0.3333, 0.6667, 0.071], ["N", 0.3333, 0.1667, 0.071], ["N", 0.5, 0.5, 0.071], ["N", 0.6667, 0.8333, 0.071], ["N", 0.5, 0.0, 0.071], ["N", 0.6667, 0.3333, 0.071], ["N", 0.8333, 0.6667, 0.071], ["N", 0.8333, 0.1667, 0.071], ["Ga", 0.0, 0.5, 0.1139], ["Ga", 0.1667, 0.8333, 0.1139], ["Ga", 0.0, 0.0, 0.1139], ["Ga", 0.1667, 0.3333, 0.1139], ["Ga", 0.3333, 0.6667, 0.1139], ["Ga", 0.3333, 0.1667, 0.1139], ["Ga", 0.5, 0.5, 0.1139], ["Ga", 0.6667, 0.8333, 0.1139], ["Ga", 0.5, 0.0, 0.1139], ["Ga", 0.6667, 0.3333, 0.1139], ["Ga", 0.8333, 0.6667, 0.1139], ["Ga", 0.8333, 0.1667, 0.1139], ["N", 0.1667, 0.6667, 0.1279], ["N", 0.3333, 1.0, 0.1279], ["N", 0.1667, 0.1667, 0.1279], ["N", 0.3333, 0.5, 0.1279], ["N", 0.5, 0.8333, 0.1279], ["N", 0.5, 0.3333, 0.1279], ["N", 0.6667, 0.6667, 0.1279], ["N", 0.8333, 1.0, 0.1279], ["N", 0.6667, 0.1667, 0.1279], ["N", 0.8333, 0.5, 0.1279], ["N", 0.0, 0.8333, 0.1279], ["N", 1.0, 0.3333, 0.1279], ["Ga", 0.1667, 0.6667, 0.1708], ["Ga", 0.3333, 1.0, 0.1708], ["Ga", 0.1667, 0.1667, 0.1708], ["Ga", 0.3333, 0.5, 0.1708], ["Ga", 0.5, 0.8333, 0.1708], ["Ga", 0.5, 0.3333, 0.1708], ["Ga", 0.6667, 0.6667, 0.1708], ["Ga", 0.8333, 1.0, 0.1708], ["Ga", 0.6667, 0.1667, 0.1708], ["Ga", 0.8333, 0.5, 0.1708], ["Ga", 0.0, 0.8333, 0.1708], ["Ga", 1.0, 0.3333, 0.1708], ["N", 0.0, 0.5, 0.1848], ["N", 0.1667, 0.8333, 0.1848], ["N", 0.0, 0.0, 0.1848], ["N", 0.1667, 0.3333, 0.1848], ["N", 0.3333, 0.6667, 0.1848], ["N", 0.3333, 0.1667, 0.1848], ["N", 0.5, 0.5, 0.1848], ["N", 0.6667, 0.8333, 0.1848], ["N", 0.5, 0.0, 0.1848], ["N", 0.6667, 0.3333, 0.1848], ["N", 0.8333, 0.6667, 0.1848], ["N", 0.8333, 0.1667, 0.1848], ["Ga", 0.0, 0.5, 0.2278], ["Ga", 0.1667, 0.8333, 0.2278], ["Ga", 0.0, 0.0, 0.2278], ["Ga", 0.1667, 0.3333, 0.2278], ["Ga", 0.3333, 0.6667, 0.2278], ["Ga", 0.3333, 0.1667, 0.2278], ["Ga", 0.5, 0.5, 0.2278], ["Ga", 0.6667, 0.8333, 0.2278], ["Ga", 0.5, 0.0, 0.2278], ["Ga", 0.6667, 0.3333, 0.2278], ["Ga", 0.8333, 0.6667, 0.2278], ["Ga", 0.8333, 0.1667, 0.2278], ["N", 0.1667, 0.6667, 0.2418], ["N", 0.3333, 1.0, 0.2418], ["N", 0.1667, 0.1667, 0.2418], ["N", 0.3333, 0.5, 0.2418], ["N", 0.5, 0.8333, 0.2418], ["N", 0.5, 0.3333, 0.2418], ["N", 0.6667, 0.6667, 0.2418], ["N", 0.8333, 1.0, 0.2418], ["N", 0.6667, 0.1667, 0.2418], ["N", 0.8333, 0.5, 0.2418], ["N", 0.0, 0.8333, 0.2418], ["N", 1.0, 0.3333, 0.2418], ["H", 0.3333, 1.0, 0.2642], ["H", 0.1667, 0.1667, 0.2642], ["H", 0.3333, 0.5, 0.2642], ["H", 0.5, 0.8333, 0.2642], ["H", 0.6667, 0.6667, 0.2642], ["H", 0.6667, 0.1667, 0.2642], ["H", 0.8333, 0.5, 0.2642], ["H", 0.0, 0.8333, 0.2642], ["H", 1.0, 0.3333, 0.2642], ["O", 0.8337, 0.2507, 0.9108], ["Al", 0.1777, 0.5079, 0.8161], ["O", 0.2852, 0.2478, 0.8059], ["Al", 0.6197, 0.6813, 0.8307], ["O", 0.144, 0.8474, 0.6547], ["Al", 0.042, 0.7382, 0.9381], ["O", 0.4726, 0.3678, 0.7044], ["Al", 0.8132, 0.0033, 0.7959], ["N", 0.0455, 0.7113, 0.8635], ["O", 0.3081, 0.9531, 0.9081], ["O", 0.7395, 0.541, 0.7018], ["Al", 0.0959, 0.6318, 0.7667], ["Al", 0.5012, 0.3269, 0.8838], ["O", 0.4675, 0.9308, 0.6545], ["Al", 0.5206, 0.7922, 0.6767], ["Al", 0.3284, 0.9995, 0.9454], ["Al", 0.6291, 0.8754, 0.8905], ["O", 0.3068, 0.9922, 0.8546], ["O", 0.0185, 0.4625, 0.9596], ["Al", 0.1347, 0.2584, 0.791], ["O", 0.6617, 0.3397, 0.653], ["O", 0.6719, 0.4384, 0.8643], ["Al", 0.1718, 0.1737, 0.6685], ["O", 0.8306, 0.6982, 0.653], ["Al", 0.0563, 0.1117, 0.7381], ["Al", 0.0039, 0.6654, 0.8248], ["O", 0.5244, 0.9063, 0.7071], ["Al", 0.2728, 0.4933, 0.7512], ["Al", 0.8617, 0.6557, 0.7277], ["O", 0.347, 0.2397, 0.8616], ["O", 0.1101, 0.6474, 0.9184], ["N", 0.8323, 0.9744, 0.9008], ["Al", 0.8916, 0.9554, 0.862], ["O", 0.287, 0.4743, 0.7924], ["O", 0.9833, 0.0985, 0.7781], ["Al", 0.9504, 0.2527, 0.8484], ["O", 0.8916, 0.6479, 0.9615], ["N", 0.9356, 0.5723, 0.7479], ["O", 0.8118, 0.4617, 0.9136], ["O", 0.2334, 0.5294, 0.9023], ["Al", 0.1802, 0.5499, 0.9379], ["O", 0.0718, 0.9992, 0.8654], ["Al", 0.4982, 0.3036, 0.6701], ["N", 0.5282, 0.9256, 0.8617], ["O", 0.9026, 0.0697, 0.7118], ["O", 0.0805, 0.2592, 0.8706], ["O", 0.5121, 0.1718, 0.6924], ["Al", 0.1637, 0.9173, 0.7775], ["Al", 0.1157, 0.5852, 0.8793], ["Al", 0.9652, 0.4388, 0.7305], ["O", 0.8799, 0.0571, 0.8346], ["O", 0.5056, 0.0374, 0.7546], ["Al", 0.4279, 0.7483, 0.8438], ["O", 0.7554, 0.7958, 0.8036], ["Al", 0.4447, 0.9967, 0.6874], ["O", 0.9683, 0.5473, 0.654], ["Al", 0.7846, 0.3331, 0.8829], ["O", 0.5122, 0.7141, 0.9141], ["Al", 0.849, 0.3421, 0.9433], ["O", 0.0197, 0.8008, 0.7996], ["O", 0.6942, 0.0671, 0.801], ["O", 0.1809, 0.3377, 0.6581], ["Al", 0.8379, 0.7066, 0.7885], ["O", 0.5335, 0.4823, 0.6535], ["O", 0.6194, 0.7962, 0.9627], ["O", 0.7686, 0.6931, 0.7538], ["O", 0.5594, 0.5025, 0.8141], ["Al", 0.6539, 0.4134, 0.8248], ["O", 0.3008, 0.4928, 0.7115], ["O", 0.1038, 0.9739, 0.7482], ["O", 0.3416, 0.1627, 0.9577], ["O", 0.8239, 0.1718, 0.96], ["O", 0.0519, 0.3285, 0.8157], ["Al", 0.425, 0.3981, 0.7863], ["O", 0.7128, 0.3576, 0.9618], ["N", 0.5503, 0.2125, 0.8213], ["O", 0.5566, 0.2015, 0.8906], ["Al", 0.8572, 0.0355, 0.6731], ["O", 0.1595, 0.1047, 0.7034], ["Al", 0.3486, 0.1416, 0.8289], ["O", 0.5771, 0.672, 0.6956], ["In", 0.5776, 0.7378, 0.7672], ["O", 0.727, 0.6418, 0.9184], ["Al", 0.1488, 0.9406, 0.7121], ["O", 0.0958, 0.6026, 0.8047], ["Al", 0.1511, 0.8965, 0.8779], ["Al", 0.9887, 0.9837, 0.9224], ["Al", 0.1764, 0.1828, 0.8762], ["Al", 0.4439, 0.022, 0.8806], ["O", 0.1826, 0.289, 0.7522], ["Al", 0.3971, 0.5443, 0.8935], ["Al", 0.2086, 0.4865, 0.6804], ["O", 0.313, 0.0352, 0.7959], ["In", 0.7156, 0.075, 0.7331], ["Al", 0.6344, 0.098, 0.8328], ["O", 0.3297, 0.1932, 0.653], ["O", 0.9932, 0.7802, 0.7031], ["O", 0.962, 0.9815, 0.9594], ["O", 0.3463, 0.6472, 0.6605], ["O", 0.4544, 0.9627, 0.9622], ["O", 0.2215, 0.8085, 0.7621], ["O", 0.0056, 0.0406, 0.6543], ["Al", 0.9885, 0.7098, 0.6673], ["O", 0.6044, 0.9697, 0.9201], ["O", 0.7281, 0.9352, 0.7596], ["Al", 0.6761, 0.6104, 0.6743], ["O", 0.5876, 0.5243, 0.9627], ["In", 0.8355, 0.3383, 0.675], ["O", 0.1578, 0.1401, 0.9149], ["O", 0.0217, 0.8444, 0.9116], ["O", 0.8202, 0.5658, 0.8142], ["O", 0.9665, 0.4331, 0.8665], ["O", 0.1113, 0.4883, 0.7543], ["Al", 0.6037, 0.6582, 0.9386], ["Al", 0.466, 0.5134, 0.7147], ["N", 0.8271, 0.1658, 0.6571], ["O", 0.1739, 0.8601, 0.9617], ["Al", 0.3802, 0.8637, 0.7405], ["In", 0.6156, 0.3259, 0.7275], ["O", 0.2236, 0.3643, 0.958], ["O", 0.491, 0.64, 0.8618], ["O", 0.6908, 0.8692, 0.6578], ["O", 0.771, 0.2118, 0.855], ["In", 0.8379, 0.6451, 0.8812], ["O", 0.2474, 0.6225, 0.8481], ["O", 0.5132, 0.303, 0.7682], ["O", 0.7658, 0.7695, 0.8586], ["O", 0.5086, 0.7367, 0.8121], ["Al", 0.7335, 0.5131, 0.9427], ["Al", 0.7877, 0.087, 0.9246], ["Al", 0.4922, 0.8333, 0.9451], ["N", 0.7853, 0.287, 0.7232], ["Al", 0.2932, 0.2806, 0.9359], ["O", 0.4655, 0.5169, 0.7542], ["O", 0.0481, 0.4502, 0.6962], ["N", 0.4273, 0.4074, 0.9094], ["Al", 0.4888, 0.1393, 0.7825], ["O", 0.3298, 0.6767, 0.9586], ["O", 0.3857, 0.7076, 0.7503], ["O", 0.2954, 0.9146, 0.7104]]}, "structure_after_r2scan": {"lattice_angstrom": [[9.567, 5.524, 0.0], [-9.567, 5.524, 0.0], [0.0, 0.0, 45.613]], "sites_fractional": [["Ga", 0.9955, 0.5102, 0.6152], ["Ga", 0.1675, 0.839, 0.616], ["Ga", 0.9967, 0.0009, 0.6139], ["Ga", 0.1634, 0.3358, 0.6157], ["Ga", 0.3337, 0.6673, 0.618], ["Ga", 0.3314, 0.1685, 0.6123], ["Ga", 0.4999, 0.4979, 0.6143], ["Ga", 0.6701, 0.8406, 0.6157], ["Ga", 0.4984, 0.9956, 0.6164], ["Ga", 0.6642, 0.3335, 0.6128], ["Ga", 0.8286, 0.6695, 0.6124], ["Ga", 0.8296, 0.1676, 0.6167], ["N", 0.1702, 0.671, 0.6024], ["N", 0.3343, 0.002, 0.6014], ["N", 0.1634, 0.1697, 0.6007], ["N", 0.3322, 0.5006, 0.6024], ["N", 0.4989, 0.8296, 0.6017], ["N", 0.4975, 0.333, 0.5991], ["N", 0.662, 0.6705, 0.6008], ["N", 0.8324, 0.0027, 0.6004], ["N", 0.6618, 0.1636, 0.6008], ["N", 0.8288, 0.5028, 0.5993], ["N", 0.9988, 0.8361, 0.6002], ["N", 0.9991, 0.3411, 0.6024], ["Ga", 0.1678, 0.6673, 0.5591], ["Ga", 0.334, 0.9998, 0.5585], ["Ga", 0.1659, 0.1674, 0.558], ["Ga", 0.333, 0.5005, 0.559], ["Ga", 0.4998, 0.8324, 0.5589], ["Ga", 0.5001, 0.3335, 0.5573], ["Ga", 0.6658, 0.6677, 0.5581], ["Ga", 0.8328, 0.0003, 0.5582], ["Ga", 0.6658, 0.1654, 0.5585], ["Ga", 0.833, 0.5002, 0.5574], ["Ga", 0.0004, 0.8341, 0.5579], ["Ga", 0.9996, 0.3343, 0.5591], ["N", 0.0, 0.5, 0.5441], ["N", 0.1667, 0.8333, 0.5441], ["N", 0.0, 0.0, 0.5441], ["N", 0.1667, 0.3333, 0.5441], ["N", 0.3333, 0.6667, 0.5441], ["N", 0.3333, 0.1667, 0.5441], ["N", 0.5, 0.5, 0.5441], ["N", 0.6667, 0.8333, 0.5441], ["N", 0.5, 0.0, 0.5441], ["N", 0.6667, 0.3333, 0.5441], ["N", 0.8333, 0.6667, 0.5441], ["N", 0.8333, 0.1667, 0.5441], ["Ga", 0.0, 0.5, 0.5012], ["Ga", 0.1667, 0.8333, 0.5012], ["Ga", 0.0, 0.0, 0.5012], ["Ga", 0.1667, 0.3333, 0.5012], ["Ga", 0.3333, 0.6667, 0.5012], ["Ga", 0.3333, 0.1667, 0.5012], ["Ga", 0.5, 0.5, 0.5012], ["Ga", 0.6667, 0.8333, 0.5012], ["Ga", 0.5, 0.0, 0.5012], ["Ga", 0.6667, 0.3333, 0.5012], ["Ga", 0.8333, 0.6667, 0.5012], ["Ga", 0.8333, 0.1667, 0.5012], ["N", 0.1667, 0.6667, 0.4872], ["N", 0.3333, 1.0, 0.4872], ["N", 0.1667, 0.1667, 0.4872], ["N", 0.3333, 0.5, 0.4872], ["N", 0.5, 0.8333, 0.4872], ["N", 0.5, 0.3333, 0.4872], ["N", 0.6667, 0.6667, 0.4872], ["N", 0.8333, 1.0, 0.4872], ["N", 0.6667, 0.1667, 0.4872], ["N", 0.8333, 0.5, 0.4872], ["N", 0.0, 0.8333, 0.4872], ["N", 1.0, 0.3333, 0.4872], ["Ga", 0.1667, 0.6667, 0.4443], ["Ga", 0.3333, 1.0, 0.4443], ["Ga", 0.1667, 0.1667, 0.4443], ["Ga", 0.3333, 0.5, 0.4443], ["Ga", 0.5, 0.8333, 0.4443], ["Ga", 0.5, 0.3333, 0.4443], ["Ga", 0.6667, 0.6667, 0.4443], ["Ga", 0.8333, 1.0, 0.4443], ["Ga", 0.6667, 0.1667, 0.4443], ["Ga", 0.8333, 0.5, 0.4443], ["Ga", 0.0, 0.8333, 0.4443], ["Ga", 1.0, 0.3333, 0.4443], ["N", 0.0, 0.5, 0.4303], ["N", 0.1667, 0.8333, 0.4303], ["N", 0.0, 0.0, 0.4303], ["N", 0.1667, 0.3333, 0.4303], ["N", 0.3333, 0.6667, 0.4303], ["N", 0.3333, 0.1667, 0.4303], ["N", 0.5, 0.5, 0.4303], ["N", 0.6667, 0.8333, 0.4303], ["N", 0.5, 0.0, 0.4303], ["N", 0.6667, 0.3333, 0.4303], ["N", 0.8333, 0.6667, 0.4303], ["N", 0.8333, 0.1667, 0.4303], ["Ga", 0.0, 0.5, 0.3874], ["Ga", 0.1667, 0.8333, 0.3874], ["Ga", 0.0, 0.0, 0.3874], ["Ga", 0.1667, 0.3333, 0.3874], ["Ga", 0.3333, 0.6667, 0.3874], ["Ga", 0.3333, 0.1667, 0.3874], ["Ga", 0.5, 0.5, 0.3874], ["Ga", 0.6667, 0.8333, 0.3874], ["Ga", 0.5, 0.0, 0.3874], ["Ga", 0.6667, 0.3333, 0.3874], ["Ga", 0.8333, 0.6667, 0.3874], ["Ga", 0.8333, 0.1667, 0.3874], ["N", 0.1667, 0.6667, 0.3733], ["N", 0.3333, 1.0, 0.3733], ["N", 0.1667, 0.1667, 0.3733], ["N", 0.3333, 0.5, 0.3733], ["N", 0.5, 0.8333, 0.3733], ["N", 0.5, 0.3333, 0.3733], ["N", 0.6667, 0.6667, 0.3733], ["N", 0.8333, 1.0, 0.3733], ["N", 0.6667, 0.1667, 0.3733], ["N", 0.8333, 0.5, 0.3733], ["N", 0.0, 0.8333, 0.3733], ["N", 1.0, 0.3333, 0.3733], ["H", 0.3333, 1.0, 0.351], ["H", 0.1667, 0.1667, 0.351], ["H", 0.3333, 0.5, 0.351], ["H", 0.5, 0.8333, 0.351], ["H", 0.6667, 0.6667, 0.351], ["H", 0.6667, 0.1667, 0.351], ["H", 0.8333, 0.5, 0.351], ["H", 0.0, 0.8333, 0.351], ["H", 1.0, 0.3333, 0.351], ["Ga", 0.0015, 0.4929, 0.0001], ["Ga", 0.1677, 0.8345, 0.0021], ["Ga", 0.9967, 0.9966, 0.9979], ["Ga", 0.1739, 0.3333, 0.9975], ["Ga", 0.3339, 0.6654, 0.0002], ["Ga", 0.3341, 0.1668, 0.9996], ["Ga", 0.5116, 0.5025, 0.0005], ["Ga", 0.6677, 0.8305, 0.0022], ["Ga", 0.4979, 0.9978, 0.002], ["Ga", 0.67, 0.3314, 0.0014], ["Ga", 0.8442, 0.666, 0.0008], ["Ga", 0.8342, 0.1622, 0.9998], ["N", 0.166, 0.664, 0.0136], ["N", 0.3337, 0.0021, 0.015], ["N", 0.1662, 0.1639, 0.0127], ["N", 0.3413, 0.5021, 0.0132], ["N", 0.4989, 0.8312, 0.0149], ["N", 0.5017, 0.3312, 0.0138], ["N", 0.6772, 0.6685, 0.0149], ["N", 0.8327, 0.998, 0.0143], ["N", 0.6668, 0.1633, 0.0143], ["N", 0.8384, 0.4971, 0.0152], ["N", 0.0024, 0.8353, 0.0147], ["N", 0.0048, 0.3286, 0.0136], ["Ga", 0.1662, 0.6659, 0.0569], ["Ga", 0.3334, 0.001, 0.0574], ["Ga", 0.166, 0.1662, 0.0559], ["Ga", 0.3341, 0.4999, 0.0564], ["Ga", 0.4996, 0.8329, 0.0574], ["Ga", 0.4999, 0.3328, 0.0569], ["Ga", 0.6684, 0.667, 0.0573], ["Ga", 0.8339, 0.0002, 0.0568], ["Ga", 0.6671, 0.1663, 0.057], ["Ga", 0.8345, 0.5001, 0.0574], ["Ga", 0.9997, 0.8341, 0.057], ["Ga", 0.001, 0.3324, 0.0564], ["N", 0.0, 0.5, 0.071], ["N", 0.1667, 0.8333, 0.071], ["N", 0.0, 0.0, 0.071], ["N", 0.1667, 0.3333, 0.071], ["N", 0.3333, 0.6667, 0.071], ["N", 0.3333, 0.1667, 0.071], ["N", 0.5, 0.5, 0.071], ["N", 0.6667, 0.8333, 0.071], ["N", 0.5, 0.0, 0.071], ["N", 0.6667, 0.3333, 0.071], ["N", 0.8333, 0.6667, 0.071], ["N", 0.8333, 0.1667, 0.071], ["Ga", 0.0, 0.5, 0.1139], ["Ga", 0.1667, 0.8333, 0.1139], ["Ga", 0.0, 0.0, 0.1139], ["Ga", 0.1667, 0.3333, 0.1139], ["Ga", 0.3333, 0.6667, 0.1139], ["Ga", 0.3333, 0.1667, 0.1139], ["Ga", 0.5, 0.5, 0.1139], ["Ga", 0.6667, 0.8333, 0.1139], ["Ga", 0.5, 0.0, 0.1139], ["Ga", 0.6667, 0.3333, 0.1139], ["Ga", 0.8333, 0.6667, 0.1139], ["Ga", 0.8333, 0.1667, 0.1139], ["N", 0.1667, 0.6667, 0.1279], ["N", 0.3333, 1.0, 0.1279], ["N", 0.1667, 0.1667, 0.1279], ["N", 0.3333, 0.5, 0.1279], ["N", 0.5, 0.8333, 0.1279], ["N", 0.5, 0.3333, 0.1279], ["N", 0.6667, 0.6667, 0.1279], ["N", 0.8333, 1.0, 0.1279], ["N", 0.6667, 0.1667, 0.1279], ["N", 0.8333, 0.5, 0.1279], ["N", 0.0, 0.8333, 0.1279], ["N", 1.0, 0.3333, 0.1279], ["Ga", 0.1667, 0.6667, 0.1708], ["Ga", 0.3333, 1.0, 0.1708], ["Ga", 0.1667, 0.1667, 0.1708], ["Ga", 0.3333, 0.5, 0.1708], ["Ga", 0.5, 0.8333, 0.1708], ["Ga", 0.5, 0.3333, 0.1708], ["Ga", 0.6667, 0.6667, 0.1708], ["Ga", 0.8333, 1.0, 0.1708], ["Ga", 0.6667, 0.1667, 0.1708], ["Ga", 0.8333, 0.5, 0.1708], ["Ga", 0.0, 0.8333, 0.1708], ["Ga", 1.0, 0.3333, 0.1708], ["N", 0.0, 0.5, 0.1848], ["N", 0.1667, 0.8333, 0.1848], ["N", 0.0, 0.0, 0.1848], ["N", 0.1667, 0.3333, 0.1848], ["N", 0.3333, 0.6667, 0.1848], ["N", 0.3333, 0.1667, 0.1848], ["N", 0.5, 0.5, 0.1848], ["N", 0.6667, 0.8333, 0.1848], ["N", 0.5, 0.0, 0.1848], ["N", 0.6667, 0.3333, 0.1848], ["N", 0.8333, 0.6667, 0.1848], ["N", 0.8333, 0.1667, 0.1848], ["Ga", 0.0, 0.5, 0.2278], ["Ga", 0.1667, 0.8333, 0.2278], ["Ga", 0.0, 0.0, 0.2278], ["Ga", 0.1667, 0.3333, 0.2278], ["Ga", 0.3333, 0.6667, 0.2278], ["Ga", 0.3333, 0.1667, 0.2278], ["Ga", 0.5, 0.5, 0.2278], ["Ga", 0.6667, 0.8333, 0.2278], ["Ga", 0.5, 0.0, 0.2278], ["Ga", 0.6667, 0.3333, 0.2278], ["Ga", 0.8333, 0.6667, 0.2278], ["Ga", 0.8333, 0.1667, 0.2278], ["N", 0.1667, 0.6667, 0.2418], ["N", 0.3333, 1.0, 0.2418], ["N", 0.1667, 0.1667, 0.2418], ["N", 0.3333, 0.5, 0.2418], ["N", 0.5, 0.8333, 0.2418], ["N", 0.5, 0.3333, 0.2418], ["N", 0.6667, 0.6667, 0.2418], ["N", 0.8333, 1.0, 0.2418], ["N", 0.6667, 0.1667, 0.2418], ["N", 0.8333, 0.5, 0.2418], ["N", 0.0, 0.8333, 0.2418], ["N", 1.0, 0.3333, 0.2418], ["H", 0.3333, 1.0, 0.2642], ["H", 0.1667, 0.1667, 0.2642], ["H", 0.3333, 0.5, 0.2642], ["H", 0.5, 0.8333, 0.2642], ["H", 0.6667, 0.6667, 0.2642], ["H", 0.6667, 0.1667, 0.2642], ["H", 0.8333, 0.5, 0.2642], ["H", 0.0, 0.8333, 0.2642], ["H", 1.0, 0.3333, 0.2642], ["O", 0.8235, 0.2438, 0.9104], ["Al", 0.1679, 0.4994, 0.8163], ["O", 0.2755, 0.2396, 0.806], ["Al", 0.6104, 0.6741, 0.8309], ["O", 0.1388, 0.8418, 0.6548], ["Al", 0.0354, 0.7368, 0.938], ["O", 0.4697, 0.3658, 0.7045], ["Al", 0.8044, 0.9948, 0.796], ["N", 0.0374, 0.7058, 0.863], ["O", 0.3005, 0.9455, 0.9081], ["O", 0.7368, 0.5362, 0.7012], ["Al", 0.0862, 0.6227, 0.7665], ["Al", 0.4921, 0.3193, 0.8837], ["O", 0.4637, 0.9285, 0.6545], ["Al", 0.516, 0.7879, 0.677], ["Al", 0.3232, 0.9947, 0.9452], ["Al", 0.6203, 0.8707, 0.8903], ["O", 0.298, 0.9848, 0.8546], ["O", 0.0128, 0.4596, 0.9591], ["Al", 0.1254, 0.251, 0.7911], ["O", 0.655, 0.3321, 0.6527], ["O", 0.6642, 0.4295, 0.8643], ["Al", 0.1679, 0.1705, 0.6689], ["O", 0.8267, 0.6949, 0.653], ["Al", 0.0482, 0.1049, 0.7383], ["Al", 0.9943, 0.6574, 0.8244], ["O", 0.5172, 0.9006, 0.7072], ["Al", 0.2639, 0.4853, 0.7513], ["Al", 0.855, 0.649, 0.7279], ["O", 0.3383, 0.2325, 0.8613], ["O", 0.1017, 0.6455, 0.9179], ["N", 0.8233, 0.9676, 0.9009], ["Al", 0.8834, 0.9483, 0.8621], ["O", 0.2767, 0.4652, 0.7926], ["O", 0.9742, 0.0913, 0.7781], ["Al", 0.9408, 0.2444, 0.8484], ["O", 0.8855, 0.645, 0.9612], ["N", 0.926, 0.5618, 0.7475], ["O", 0.8038, 0.4552, 0.9137], ["O", 0.2276, 0.5274, 0.9026], ["Al", 0.173, 0.5523, 0.9373], ["O", 0.0639, 0.9942, 0.8652], ["Al", 0.494, 0.2997, 0.6704], ["N", 0.5197, 0.9192, 0.8617], ["O", 0.8969, 0.0633, 0.712], ["O", 0.0713, 0.2522, 0.8707], ["O", 0.5058, 0.167, 0.6926], ["Al", 0.1534, 0.9092, 0.7776], ["Al", 0.1061, 0.5802, 0.8788], ["Al", 0.9572, 0.4298, 0.7304], ["O", 0.8709, 0.0493, 0.8348], ["O", 0.4956, 0.0303, 0.7548], ["Al", 0.4182, 0.7409, 0.8441], ["O", 0.7449, 0.789, 0.8037], ["Al", 0.4381, 0.9914, 0.6876], ["O", 0.9631, 0.5428, 0.6539], ["Al", 0.775, 0.3268, 0.8825], ["O", 0.5067, 0.7097, 0.9148], ["Al", 0.8416, 0.3393, 0.9424], ["O", 0.0088, 0.7929, 0.7995], ["O", 0.6865, 0.0593, 0.8009], ["O", 0.1776, 0.3347, 0.6581], ["Al", 0.8268, 0.6996, 0.7886], ["O", 0.532, 0.4797, 0.6533], ["O", 0.617, 0.7983, 0.9629], ["O", 0.7603, 0.6851, 0.7538], ["O", 0.5496, 0.4948, 0.8145], ["Al", 0.6445, 0.4052, 0.8247], ["O", 0.2945, 0.4865, 0.7116], ["O", 0.0951, 0.967, 0.7483], ["O", 0.3368, 0.1574, 0.9576], ["O", 0.8181, 0.1691, 0.9599], ["O", 0.0412, 0.3203, 0.8158], ["Al", 0.4148, 0.3909, 0.7865], ["O", 0.7067, 0.3548, 0.9618], ["N", 0.541, 0.2051, 0.8209], ["O", 0.5468, 0.194, 0.8906], ["Al", 0.8526, 0.0312, 0.6734], ["O", 0.1543, 0.0997, 0.7035], ["Al", 0.3388, 0.1337, 0.8289], ["O", 0.5713, 0.6669, 0.6958], ["In", 0.566, 0.7312, 0.7678], ["O", 0.7217, 0.6379, 0.918], ["Al", 0.142, 0.9353, 0.7123], ["O", 0.0859, 0.5937, 0.8046], ["Al", 0.1422, 0.8904, 0.8776], ["Al", 0.9808, 0.9792, 0.9223], ["Al", 0.1692, 0.178, 0.8764], ["Al", 0.4353, 0.015, 0.8805], ["O", 0.1748, 0.2813, 0.7523], ["Al", 0.3907, 0.5389, 0.8944], ["Al", 0.2033, 0.4823, 0.6805], ["O", 0.3025, 0.0268, 0.7961], ["In", 0.7078, 0.0686, 0.734], ["Al", 0.6255, 0.0917, 0.8323], ["O", 0.3256, 0.1911, 0.653], ["O", 0.9871, 0.7749, 0.7034], ["O", 0.9544, 0.9738, 0.9595], ["O", 0.3419, 0.6433, 0.6605], ["O", 0.4495, 0.9595, 0.9623], ["O", 0.2105, 0.8001, 0.762], ["O", 0.0022, 0.0385, 0.6543], ["Al", 0.9835, 0.7044, 0.6677], ["O", 0.5963, 0.9653, 0.9199], ["O", 0.72, 0.9262, 0.7594], ["Al", 0.6722, 0.6071, 0.6745], ["O", 0.584, 0.5258, 0.9625], ["In", 0.8275, 0.3307, 0.6753], ["O", 0.1504, 0.1338, 0.9149], ["O", 0.0152, 0.8415, 0.9114], ["O", 0.8103, 0.5578, 0.8141], ["O", 0.957, 0.427, 0.8665], ["O", 0.103, 0.4799, 0.7542], ["Al", 0.607, 0.6641, 0.9389], ["Al", 0.4603, 0.5093, 0.7151], ["N", 0.8232, 0.1611, 0.6568], ["O", 0.1686, 0.856, 0.9616], ["Al", 0.3707, 0.8569, 0.7408], ["In", 0.6108, 0.3214, 0.7279], ["O", 0.2199, 0.3552, 0.9586], ["O", 0.484, 0.6358, 0.8625], ["O", 0.6859, 0.8645, 0.6579], ["O", 0.7621, 0.205, 0.8546], ["In", 0.8309, 0.6384, 0.8807], ["O", 0.2378, 0.6149, 0.8481], ["O", 0.5023, 0.2963, 0.768], ["O", 0.7587, 0.7625, 0.8584], ["O", 0.4976, 0.7279, 0.8124], ["Al", 0.7265, 0.5093, 0.9424], ["Al", 0.7798, 0.082, 0.9247], ["Al", 0.4863, 0.8299, 0.9451], ["N", 0.7777, 0.2786, 0.723], ["Al", 0.2869, 0.2736, 0.9357], ["O", 0.456, 0.5109, 0.7546], ["O", 0.0417, 0.4432, 0.6961], ["N", 0.4172, 0.3982, 0.9089], ["Al", 0.4774, 0.133, 0.7823], ["O", 0.3237, 0.6746, 0.9586], ["O", 0.3761, 0.701, 0.7502], ["O", 0.2879, 0.9084, 0.7105]]}, "definitions": "The barrier for holes is the channel's valence edge less the insulator's, and that for electrons is the insulator's conduction edge less the channel's. By our own rule, the glass's valence edge passes over one filled level for every 20 anions, which in oxides usually puts it 0.2 to 0.7 eV under the highest, and with nitrogen can put it further. Its conduction edge passes over up to as many empty levels that are spread over fewer than ten atoms.", "run_times": ["r²SCAN and HSE06 on the channel's crystal (4 atoms): 11 s on 16 vCPUs (Intel Xeon).", "melt, quench and vibrations of the glass with PET-MAD, 6 runs (124 atoms): 2,678 to 4,357 s each on 4 vCPUs (AMD EPYC).", "r²SCAN relaxation of the glass in the DFT code, 6 runs (124 atoms): 111 to 224 s each on 16 vCPUs (AMD EPYC, Intel Xeon).", "levels of the glass in the DFT code, once with HSE06 and twice with dielectric-dependent PBE0, 6 runs (124 atoms): 157 to 560 s each on 16 vCPUs (AMD EPYC, Intel Xeon).", "melt and quench of the insulator on the channel with PET-MAD, 10 runs (308 atoms): 1,032 to 2,370 s each on 16 vCPUs (AMD EPYC, Intel Xeon).", "r²SCAN relaxation of the stack in the DFT code, 10 runs (398 atoms): 231 to 780 s each on 16 vCPUs (AMD EPYC, Intel Xeon)."]}